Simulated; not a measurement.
{"formula": "Y3CuO6", "space_group": "P-1", "property": "point defect", "of": {"defect": "F on O's site", "site": ["O", "2i", 0.4798, 0.7428, 0.9788]}, "method": {"name": "HSE06 supercell at one k-point, with the atoms held where r²SCAN left them after a search in PBEsol, and corrected for its size", "program": "VASP 6.6.1, with our DFT code for the band gap and the permittivities, and pydefect 0.10.1 for the correction", "known_error": "Twenty donors' levels were 0.13 eV from measured ones on average, but the eight deeper than 0.1 eV were 0.3 off and the worst 1.2."}, "notes": ["Charges from +1 to −1 were calculated, in a supercell of 60 atoms whose images lie 9.9 Å apart. There, at one mean-value k-point, away from Γ, VASP relaxed twelve defect structures with PBEsol, and then, with r²SCAN, the best at each charge that the defect held. A relaxation stops, often at its first step in the second functional, once it is predicted to gain under 4 meV more in the first or 8 meV in the second, and that gain is counted. One that runs out of steps may have up to 50 meV left. The size correction (after Kumagai and Oba) uses a static permittivity of 12 to 21 by axis. Of three sites it is on the one that is lowest at a charge of +1, by 0.62 and 0.76 eV in PBEsol. Its other charges were started only there, and on another site its levels may differ.", "Only the nearest neighbours are listed, so longer bonds may be left out.", "The remaining notes are on the crystal's structure and ground state.", "In our tests on oxides and fluorides of Cu or Ag that is beyond divalent, the gap in r²SCAN was typically 45 to 65% narrower than HSE06's, which may itself be too wide."], "caution": "Some of these results are doubtful; see the notes after them.", "structure": {"cell": {"a": 3.579, "b": 5.394, "c": 6.826, "alpha": 91.11, "beta": 102.29, "gamma": 91.53}, "sites": [["Y", "1a", 0, 0, 0], ["Y", "2i", 0.3908, 0.468, 0.73], ["Cu", "1b", 0, 0, 0.5], ["O", "2i", 0.1236, 0.8049, 0.302], ["O", "2i", 0.1499, 0.2904, 0.388], ["O", "2i", 0.4798, 0.7428, 0.9788]], "relaxed_in": "r²SCAN", "starting_structure": "a calculated one from the Open Quantum Materials Database"}, "values": {"host_band_gap_eV": 2.26, "stable_charges": [1, 0], "further_charges_may_be_stable": true, "transition_levels": [{"charges": "+1/0", "above_valence_band_eV": 1.21, "below_conduction_band_eV": 1.05}]}, "ground_state": {"method": "r²SCAN", "program": "our DFT code", "energy_above_hull_meV_per_atom": 20, "magnetic_order": "none"}, "notes_on_the_results": {"notes": ["VASP then ran HSE06 on two of the defect's structures and on the perfect cell, with the atoms held. Those are the states that were stable in r²SCAN or might become so, and the hybrid hasn't tested any other charge. The valence-band top is the perfect cell's highest level, moved by r²SCAN's step from its k-point to the true top, and the gap of 2.3 eV is HSE06's by our DFT code.", "As the Fermi level rises through the gap, the defect's charge goes from +1 to 0. (+1/0) lies 1.21 eV above the valence-band top and 1.05 eV below the conduction-band bottom. No negative state was found to be stable in the gap (but no starting structure put a second electron into the first one's distortion).", "Counting from the valence-band top, the study from r²SCAN's energies, in the same gap, has (+1/0) at 1.57 eV. That study's energy at a charge of 0 isn't plain r²SCAN's, whose self-interaction tends to spread a carrier. The trapped electron's energy is taken from its orbital, as calculated in the same structure without that carrier. Not all of that study's levels are settled.", "At a charge of +1, it has 4 Y at 2.32 to 2.48 Å and 4 O at 2.61 to 2.80 Å, where O had 4 Y at 2.20 to 2.28 Å and 4 O at 2.65 to 2.84 Å. At a charge of 0, with one unpaired electron and 64% of the atoms' spin on one Cu, it has 4 Y at 2.32 to 2.50 Å and 4 O at 2.61 to 2.79 Å, where O had 4 Y at 2.20 to 2.28 Å and 4 O at 2.65 to 2.84 Å.", "At a charge of 0, HSE06 leaves a force of 0.7 eV/Å, net of any in the perfect cell, on an atom, so that state might gain up to some tenths of an eV by relaxing. With self-interaction taken out, the study in r²SCAN traps an electron 0.68 eV from the conduction-band bottom, at a charge of 0. Methods can differ by half an eV or more on such a carrier, even on one structure.", "At a charge of −1 the extra electrons spread widely from each of the search's usual starting structures that settled in PBEsol, whose conduction band lies too low. So four distorted starting structures were relaxed again at a k-point where that band lies 0.23 eV higher. None gave a settled structure with those electrons localised in the gap. A DX centre isn't ruled out."]}, "run_times": {"this_property": ["Our DFT code, r²SCAN single point (10 atoms, 84 k-points): 9 s on 4 vCPUs (AMD EPYC).", "Our DFT code, HSE06 single point with band energies (10 atoms, 128 k-points, bands at 1 k-point): 2.6 min on 16 vCPUs (AMD EPYC).", "Our DFT code, r²SCAN single point with band energies (10 atoms, 144 k-points, bands at 4 k-points): 10 s on 4 vCPUs (AMD EPYC).", "Our DFT code, r²SCAN DFPT Γ-point phonons, permittivity and Born charges with their ground state (10 atoms, 192 k-points, further k-points of its own for the field's response): 38 s on 16 vCPUs (Intel Xeon).", "pydefect, finite-size charge corrections, 20 runs: 2 to 4 s each on 4 vCPUs, summing to 46 s.", "Its runs, timed or not, include those on the perfect crystal, and the semilocal search for the defect's structures."]}}